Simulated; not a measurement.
{"formula": "MnCrNbTe4", "space_group": "Cm", "property": "Bader charges", "method": {"name": "r²SCAN, with Bader's analysis of the density", "program": "our DFT code", "known_error": "In our tests on over 100 crystals, our DFT code's and VASP's mean charges of an element differed by 0.01 e in the median, and by about 0.3 e at most, in perchlorates, where our DFT code's match a calculation with all the electrons."}, "notes": ["Sites are numbered by element in the order of the structure's list, and are given only where an element's atoms differ by 0.05 e or more.", "A Bader charge is not an oxidation state: in a salt it's usually smaller, and in an alloy it also counts how the atoms share the space.", "Our own script averages the atoms' charges, and gives any maximum of the density on a bond between two like atoms of a non-metal or metalloid to those atoms.", "Electrons between the atoms, as in an electride, count as an atom's unless the density has a maximum there.", "The values leave out spin–orbit coupling.", "The remaining notes are on the crystal's structure and ground state.", "r²SCAN can give a metal moments that are too large, or that the real one lacks, and can choose the wrong order."], "structure": {"cell": {"a": 14.67, "b": 3.956, "c": 6.97, "beta": 118.26}, "sites": [["Mn", "2a", 0, 0, 0], ["Cr", "2a", 0.2628, 0, 0.3004], ["Nb", "2a", 0.7599, 0, 0.7363], ["Te", "2a", 0.1245, 0, 0.4608], ["Te", "2a", 0.3715, 0, 0.0582], ["Te", "2a", 0.6452, 0, -0.0043], ["Te", "2a", 0.8932, 0, 0.55]], "relaxed_in": "r²SCAN", "starting_structure": "a calculated one from the Open Quantum Materials Database"}, "values": {"mean_charges_e": {"Mn": 0.94, "Cr": 1.0, "Nb": 1.19, "Te": -0.78}, "charges_of_unlike_sites_e": {"Te1": -0.78, "Te2": -0.81, "Te3": -0.79, "Te4": -0.75}, "mean_basin_volumes_Å3": {"Mn": 13.5, "Cr": 12.4, "Nb": 16.6, "Te": 33.9}}, "ground_state": {"method": "r²SCAN", "program": "our DFT code", "energy_above_hull_meV_per_atom": 92, "magnetic_order": "antiferromagnetic"}, "run_times": {"this_property": ["Our DFT code, r²SCAN single point with Bader charges (14 atoms, 320 k-points, spin-polarised): 77 s on 16 vCPUs (AMD EPYC)."]}}